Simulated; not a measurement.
{"material": "R-3 ZnTiO₃(0001) on Pnma GeSe(100)", "family": "junctions of semiconductors and insulators", "design": {"substrate": "GeSe", "film": "ZnTiO3", "fit": 1}, "method": "One abrupt interface between two stoichiometric slabs in vacuum, at 0 K, with the film strained to the substrate. Indices are on the axes of each space group's standard setting. Each crystal was relaxed beforehand in r²SCAN+rVV10 in VASP. The learned potential PET-MAD ranked its faces and endings, and with D3 chose the arrangement, and but for magnetic metals and some other magnets set the film's thinning and inner displacements and each slab's far face, which DFT holds as they are. r²SCAN+rVV10 in our DFT code (PAW, 480 eV, dipole correction) relaxed up to 6 Å on each side of the interface, and the same atoms of each slab alone, for up to three pairs of endings. The values are those of the pair with the highest work of separation less the cost of its two cuts, which is the potential's less what the bare slabs gain in DFT. Band edges are those of the unstrained bulk crystals in HSE06, plus any spin–orbit shift from r²SCAN in VASP, lined up by the atoms' potentials in each slab's middle, and followed to the interface along any field there.", "check_against_measurements": {"summary": "The valence offsets were compared with published measurements on 103 pairs, whatever face was measured, and the conduction offsets on 40, many of them derived from measured gaps. They were 0.91 and 0.93 eV off (root mean square). Half of the valence offsets were within 0.38 eV, but 19 missed by over 1 eV, and the worst by 3.9 eV. Sorted afterwards, those with a face that is said to be made neutral by a partly filled plane, or with a warning of a field, did no better than predicting no change, and those with a gap of over 6 eV were about 1.2 eV off. The work and the dipole are unchecked. About a fifth of the library was added after this comparison: most of its magnets, ordered alloys and semimetals, every crystal of over 24 atoms, and those with Pr, Nd or a noble gas.", "properties": {"valence offset": {"bar": "missed, with a mean error in a change of 0.92 eV, against a bar of 0.35 and 1.76 for predicting no change", "least_change_taken_as_resolved": "0.95 eV"}, "conduction offset": {"bar": "missed, with a mean error in a change of 0.70 eV, against a bar of 0.35 and 1.42 for predicting no change", "least_change_taken_as_resolved": "0.95 eV"}}}, "known_limit": "Our DFT code often warns that a k-mesh, which is shifted off Γ, lacks the crystal's symmetry. For 107 bulk crystals with that warning, the HSE06 gaps were within 0.1 eV of VASP's. Its effect on the slabs is untested.", "warnings": ["Nothing tests how far the two crystals would react in time, or whether this interface could be grown. Other faces, endings or oxygen contents can give very different values."], "caution": "Some of these results are doubtful; see the notes after them.", "substrate": {"formula": "GeSe", "space_group": "Pnma", "lattice_lengths_A": [10.904, 3.785, 4.571], "face": "(100)", "cells_in_the_ending": 1, "outer_planes_before_relaxing": "GeSe, GeSe at 2.6 Å", "on_the_relaxed_bare_face": "each element's outermost atom lies at a depth of 0.0 Å for Ge and 0.2 Å for Se", "hse06_gap_eV": 1.33, "r2scan_rvv10_gap_without_spin_orbit_coupling_eV": 1.04, "spin_orbit_coupling_included": true, "bare_ionisation_energy_eV": 4.97, "bare_electron_affinity_eV": 3.64}, "film": {"formula": "ZnTiO3", "space_group": "R-3", "lattice_lengths_A": [5.069, 5.069, 13.822], "face": "(0001)", "cells_in_the_ending": 1, "outer_planes_before_relaxing": "Zn, O₃ at 0.8 Å, Ti at 1.6 Å, Ti at 2.2 Å", "on_the_relaxed_bare_face": "each element's outermost atom lies at a depth of 0.0 Å for Zn, 0.2 Å for O and 1.0 Å for Ti", "note": "The lattice lengths are the unstrained crystal's, and the bare levels the strained film's.", "hse06_gap_eV": 4.76, "r2scan_rvv10_gap_without_spin_orbit_coupling_eV": 3.45, "spin_orbit_coupling_included": true, "bare_ionisation_energy_eV": 7.62, "bare_electron_affinity_eV": 2.86}, "fit": "3 cells of ZnTiO₃(0001) on 4 of GeSe(100), with [01-10] along [021], in 69.2 Å² and 200 atoms; the film is strained by +4.1% and −0.4% in the plane and −1.2% along its normal", "values": {"valence_offset_eV": -2.09, "conduction_offset_eV": 1.33, "work_of_separation_J_per_m2": 0.59, "shortest_distance_across_A": 2.58, "interface_dipole_eV": 0.56, "alignment": "straddling (type I), with the lower conduction edge in GeSe and the higher valence edge in GeSe"}, "standard_errors": {}, "definitions": {"valence_offset_eV": "The film's valence edge less the substrate's.", "conduction_offset_eV": "The film's conduction edge less the substrate's.", "work_of_separation_J_per_m2": "The energy to part the interface into two relaxed slabs, with the film still strained.", "shortest_distance_across_A": "The shortest distance between an atom of the substrate and one of the film.", "interface_dipole_eV": "How far joining raises the film's levels against the substrate's, from where a common vacuum level puts them."}, "search": ["the learned potential PET-MAD, with D3's dispersion, relaxed 32 placings, and has a work of separation of 0.60 J/m² for this one", "GeSe ends, before relaxing and in one cell of its face, in GeSe, GeSe at 2.6 Å", "ZnTiO₃ ends, before relaxing and in one cell of its face, in Zn, O₃ at 0.8 Å, Ti at 1.6 Å, Ti at 2.2 Å"], "other_endings": [], "bonding": "shortest distance across 2.58 Å (Zn–Se, the film's atom first); contacts within 1.17 times their covalent radii and 0.7 Å of both atoms' shortest: Zn–Se 2.9 per nm² at 2.58–2.76 Å", "structure": {"cell_A": [[7.571, 4.571, 0.0], [-7.571, 4.571, 0.0], [0.0, 0.0, 57.6]], "symbols": "Ge Se Se Ge Ge Se Se Ge Ge Se Se Ge Ge Se Se Ge Ge Se Se Ge Ge Se Se Ge Ge Se Se Ge Ge Se Se Ge Ge Se Se Ge Ge Se Se Ge Ge Se Se Ge Ge Se Se Ge Ge Se Se Ge Ge Se Se Ge Ge Se Se Ge Ge Se Se Ge Ge Se Se Ge Ge Se Se Ge Ge Se Se Ge Ge Se Se Ge Zn O O O Ti Ti O O O Zn Zn O O O Ti Ti O O O Zn Zn O O O Ti Ti O O O Zn Zn O O O Ti Ti O O O Zn Zn O O O Ti Ti O O O Zn Zn O O O Ti Ti O O O Zn Zn O O O Ti Ti O O O Zn Zn O O O Ti Ti O O O Zn Zn O O O Ti Ti O O O Zn Zn O O O Ti Ti O O O Zn Zn O O O Ti Ti O O O Zn Zn O O O Ti Ti O O O Zn", "substrate_atoms": 80, "positions_from_the_learned_potential_A": [[-0.95, 7.39, 7.06], [4.73, 4.54, 7.27], [-0.95, 6.83, 9.53], [-2.84, 5.12, 9.75], [6.62, 4.04, 12.58], [-2.84, 6.91, 12.84], [-0.95, 4.62, 15.07], [-2.84, 6.33, 15.34], [-0.95, 7.39, 18.03], [4.73, 4.52, 18.3], [-0.95, 6.81, 20.53], [-2.84, 5.1, 20.79], [6.62, 4.04, 23.48], [-2.84, 6.91, 23.75], [-0.95, 4.62, 25.98], [-2.84, 6.33, 26.25], [-0.89, 7.42, 29.09], [4.76, 4.57, 29.23], [-0.88, 6.82, 31.61], [-2.79, 5.12, 31.86], [2.83, 2.82, 7.06], [0.94, 4.54, 7.27], [2.84, 2.26, 9.53], [-6.63, 5.12, 9.75], [2.84, 4.04, 12.58], [0.95, 2.34, 12.84], [-4.73, 4.62, 15.07], [0.95, 1.75, 15.34], [2.84, 2.82, 18.03], [0.95, 4.52, 18.3], [2.84, 2.23, 20.53], [-6.62, 5.1, 20.79], [2.84, 4.04, 23.48], [0.95, 2.34, 23.75], [-4.73, 4.62, 25.98], [0.95, 1.75, 26.25], [2.86, 2.9, 29.01], [0.96, 4.58, 29.23], [2.86, 2.24, 31.61], [-6.66, 5.12, 31.81], [2.83, 7.39, 7.06], [-6.63, 4.54, 7.27], [2.84, 6.83, 9.53], [0.94, 5.12, 9.75], [-4.73, 4.04, 12.58], [0.95, 6.91, 12.84], [2.84, 4.62, 15.07], [0.95, 6.33, 15.34], [2.84, 7.39, 18.03], [-6.62, 4.52, 18.3], [2.84, 6.81, 20.53], [0.95, 5.1, 20.79], [-4.73, 4.04, 23.48], [0.95, 6.91, 23.75], [2.84, 4.62, 25.98], [0.95, 6.33, 26.25], [-4.72, 2.88, 29.09], [-6.62, 4.61, 29.29], [2.85, 6.83, 31.56], [1.01, 5.06, 31.75], [-0.95, 2.82, 7.06], [-2.84, 4.54, 7.27], [-0.95, 2.26, 9.53], [4.73, 5.12, 9.75], [-0.95, 4.04, 12.58], [-2.84, 2.34, 12.84], [6.62, 4.62, 15.07], [-2.84, 1.75, 15.34], [-0.95, 2.82, 18.03], [-2.84, 4.52, 18.3], [-0.95, 2.23, 20.53], [4.73, 5.1, 20.79], [-0.95, 4.04, 23.48], [-2.84, 2.34, 23.75], [6.62, 4.62, 25.98], [-2.84, 1.75, 26.25], [-0.97, 2.91, 29.07], [-2.84, 4.62, 29.32], [-0.97, 2.3, 31.61], [4.72, 5.08, 31.73], [-2.02, 3.19, 50.54], [-5.2, 3.21, 50.33], [2.22, 1.5, 50.33], [-2.91, 4.84, 50.36], [-1.98, 6.24, 49.55], [-4.48, 4.68, 49.06], [-1.23, 7.7, 48.24], [-1.1, 4.84, 48.2], [-3.52, 6.1, 48.17], [-1.95, 3.15, 47.38], [-2.03, 6.11, 46.6], [2.32, 1.6, 45.79], [-2.87, 4.41, 45.81], [2.06, 7.75, 45.82], [-4.55, 4.61, 45.0], [-2.0, 3.05, 44.45], [-3.83, 6.05, 43.66], [-3.68, 3.24, 43.64], [-6.09, 4.48, 43.63], [-1.99, 6.13, 42.85], [-4.56, 4.58, 42.05], [-2.72, 4.65, 41.24], [4.7, 2.89, 41.26], [-0.46, 6.23, 41.27], [-2.02, 3.09, 40.45], [-2.0, 6.1, 39.9], [-1.3, 4.53, 39.11], [-3.68, 6.29, 39.09], [-1.04, 7.53, 39.08], [-4.51, 4.6, 38.34], [-2.09, 2.96, 37.5], [2.24, 7.55, 36.64], [-5.46, 5.84, 36.7], [-3.04, 4.6, 36.74], [-2.07, 6.03, 35.85], [-4.56, 4.44, 35.4], [-1.37, 7.49, 34.62], [-1.19, 4.62, 34.55], [-3.65, 5.85, 34.55], [-1.97, 2.93, 34.1], [0.5, 7.76, 50.54], [4.9, 3.21, 50.33], [4.74, 6.07, 50.33], [-0.39, 0.27, 50.36], [0.55, 1.67, 49.55], [5.61, 4.68, 49.06], [1.3, 3.13, 48.24], [-6.15, 4.84, 48.2], [-1.0, 1.53, 48.17], [0.57, 7.72, 47.38], [0.49, 1.54, 46.6], [4.85, 6.17, 45.79], [7.22, 4.41, 45.81], [4.59, 3.18, 45.82], [5.55, 4.61, 45.0], [0.52, 7.62, 44.45], [-1.3, 1.48, 43.66], [-1.16, 7.81, 43.64], [4.0, 4.48, 43.63], [0.53, 1.55, 42.85], [5.53, 4.58, 42.05], [7.37, 4.65, 41.24], [-0.35, 2.89, 41.26], [2.06, 1.66, 41.27], [0.5, 7.66, 40.45], [0.52, 1.52, 39.9], [-6.35, 4.53, 39.11], [-1.16, 1.72, 39.09], [1.48, 2.95, 39.08], [5.58, 4.59, 38.34], [0.44, 7.54, 37.51], [4.76, 2.99, 36.68], [4.62, 5.84, 36.7], [7.06, 4.6, 36.75], [0.44, 1.44, 35.84], [5.49, 4.45, 35.42], [1.15, 2.91, 34.57], [-6.24, 4.61, 34.56], [-1.14, 1.26, 34.56], [0.48, 7.51, 34.21], [3.02, 3.19, 50.54], [-0.15, 3.21, 50.33], [-0.31, 6.07, 50.33], [2.14, 4.84, 50.36], [3.07, 6.24, 49.55], [0.56, 4.68, 49.06], [-3.75, 3.13, 48.24], [3.94, 4.84, 48.2], [1.53, 6.1, 48.17], [3.1, 3.15, 47.38], [3.01, 6.11, 46.6], [-0.2, 6.17, 45.79], [2.17, 4.41, 45.81], [-0.46, 3.18, 45.82], [0.5, 4.61, 45.0], [3.04, 3.05, 44.45], [1.22, 6.05, 43.66], [1.37, 3.24, 43.64], [-1.04, 4.48, 43.63], [3.06, 6.13, 42.85], [0.48, 4.58, 42.05], [2.32, 4.65, 41.24], [2.17, 7.46, 41.26], [4.59, 6.23, 41.27], [3.02, 3.09, 40.45], [3.04, 6.1, 39.9], [3.74, 4.53, 39.11], [1.37, 6.29, 39.09], [-3.57, 2.95, 39.08], [0.53, 4.6, 38.32], [2.95, 2.97, 37.5], [-0.28, 2.99, 36.66], [-0.41, 5.84, 36.7], [2.0, 4.6, 36.72], [2.97, 6.02, 35.81], [0.46, 4.44, 35.39], [-3.83, 2.92, 34.58], [3.83, 4.6, 34.56], [1.37, 5.86, 34.51], [3.01, 2.93, 34.08]], "relaxed_positions_A": [[-0.95, 7.39, 7.06], [4.73, 4.54, 7.27], [-0.95, 6.83, 9.53], [-2.84, 5.12, 9.75], [6.62, 4.04, 12.58], [-2.84, 6.91, 12.84], [-0.95, 4.62, 15.07], [-2.84, 6.33, 15.34], [-0.95, 7.39, 18.03], [4.73, 4.52, 18.3], [-0.95, 6.81, 20.53], [-2.84, 5.1, 20.79], [6.62, 4.04, 23.48], [-2.84, 6.91, 23.75], [-0.95, 4.62, 25.98], [-2.84, 6.33, 26.25], [-0.89, 7.43, 29.06], [4.76, 4.56, 29.2], [-0.88, 6.82, 31.58], [-2.79, 5.12, 31.84], [2.83, 2.82, 7.06], [0.94, 4.54, 7.27], [2.84, 2.26, 9.53], [-6.63, 5.12, 9.75], [2.84, 4.04, 12.58], [0.95, 2.34, 12.84], [-4.73, 4.62, 15.07], [0.95, 1.75, 15.34], [2.84, 2.82, 18.03], [0.95, 4.52, 18.3], [2.84, 2.23, 20.53], [-6.62, 5.1, 20.79], [2.84, 4.04, 23.48], [0.95, 2.34, 23.75], [-4.73, 4.62, 25.98], [0.95, 1.75, 26.25], [2.85, 2.9, 28.99], [0.96, 4.57, 29.2], [2.86, 2.25, 31.58], [-6.66, 5.13, 31.82], [2.83, 7.39, 7.06], [-6.63, 4.54, 7.27], [2.84, 6.83, 9.53], [0.94, 5.12, 9.75], [-4.73, 4.04, 12.58], [0.95, 6.91, 12.84], [2.84, 4.62, 15.07], [0.95, 6.33, 15.34], [2.84, 7.39, 18.03], [-6.62, 4.52, 18.3], [2.84, 6.81, 20.53], [0.95, 5.1, 20.79], [-4.73, 4.04, 23.48], [0.95, 6.91, 23.75], [2.84, 4.62, 25.98], [0.95, 6.33, 26.25], [-4.73, 2.9, 29.06], [-6.62, 4.61, 29.27], [2.84, 6.83, 31.54], [1.0, 5.07, 31.73], [-0.95, 2.82, 7.06], [-2.84, 4.54, 7.27], [-0.95, 2.26, 9.53], [4.73, 5.12, 9.75], [-0.95, 4.04, 12.58], [-2.84, 2.34, 12.84], [6.62, 4.62, 15.07], [-2.84, 1.75, 15.34], [-0.95, 2.82, 18.03], [-2.84, 4.52, 18.3], [-0.95, 2.23, 20.53], [4.73, 5.1, 20.79], [-0.95, 4.04, 23.48], [-2.84, 2.34, 23.75], [6.62, 4.62, 25.98], [-2.84, 1.75, 26.25], [-0.98, 2.91, 29.04], [-2.84, 4.62, 29.3], [-0.98, 2.3, 31.58], [4.71, 5.09, 31.71], [-2.03, 3.19, 50.53], [-5.2, 3.2, 50.33], [2.21, 1.49, 50.33], [-2.92, 4.83, 50.35], [-1.98, 6.24, 49.54], [-4.49, 4.67, 49.05], [-1.23, 7.69, 48.23], [-1.11, 4.83, 48.19], [-3.53, 6.09, 48.16], [-1.96, 3.15, 47.37], [-2.04, 6.1, 46.6], [2.32, 1.6, 45.79], [-2.88, 4.41, 45.8], [2.06, 7.74, 45.82], [-4.55, 4.6, 45.0], [-2.01, 3.04, 44.44], [-3.83, 6.05, 43.65], [-3.69, 3.23, 43.63], [-6.1, 4.47, 43.62], [-2.0, 6.12, 42.84], [-4.57, 4.57, 42.04], [-2.73, 4.64, 41.24], [4.69, 2.88, 41.25], [-0.47, 6.22, 41.27], [-2.03, 3.08, 40.45], [-2.01, 6.09, 39.89], [-1.31, 4.52, 39.1], [-3.69, 6.28, 39.08], [-1.05, 7.52, 39.07], [-4.52, 4.6, 38.31], [-2.09, 2.96, 37.49], [2.24, 7.55, 36.63], [-5.46, 5.83, 36.69], [-3.04, 4.59, 36.73], [-2.08, 6.03, 35.84], [-4.56, 4.43, 35.38], [-1.37, 7.48, 34.61], [-1.19, 4.62, 34.54], [-3.65, 5.85, 34.54], [-1.96, 2.93, 34.08], [0.49, 7.76, 50.53], [4.89, 3.2, 50.33], [4.73, 6.06, 50.33], [-0.39, 0.26, 50.35], [0.54, 1.66, 49.54], [5.6, 4.67, 49.05], [1.29, 3.12, 48.23], [-6.16, 4.83, 48.19], [-1.0, 1.52, 48.16], [0.57, 7.72, 47.37], [0.48, 1.53, 46.6], [4.84, 6.17, 45.79], [7.22, 4.41, 45.8], [4.58, 3.17, 45.82], [5.54, 4.6, 45.0], [0.51, 7.61, 44.44], [-1.31, 1.47, 43.65], [-1.16, 7.8, 43.63], [4.0, 4.47, 43.62], [0.53, 1.55, 42.84], [5.52, 4.57, 42.04], [7.36, 4.64, 41.24], [-0.36, 2.88, 41.25], [2.06, 1.65, 41.27], [0.49, 7.65, 40.45], [0.51, 1.52, 39.89], [-6.36, 4.52, 39.1], [-1.16, 1.71, 39.08], [1.47, 2.95, 39.07], [5.57, 4.58, 38.32], [0.44, 7.53, 37.5], [4.77, 2.99, 36.68], [4.62, 5.83, 36.7], [7.06, 4.59, 36.73], [0.45, 1.44, 35.83], [5.49, 4.44, 35.4], [1.16, 2.9, 34.57], [-6.23, 4.61, 34.54], [-1.14, 1.26, 34.56], [0.49, 7.5, 34.2], [3.02, 3.19, 50.53], [-0.16, 3.2, 50.33], [-0.31, 6.06, 50.33], [2.13, 4.83, 50.35], [3.06, 6.24, 49.54], [0.56, 4.67, 49.05], [-3.76, 3.12, 48.23], [3.94, 4.83, 48.19], [1.52, 6.09, 48.16], [3.09, 3.15, 47.37], [3.01, 6.1, 46.6], [-0.21, 6.17, 45.79], [2.17, 4.41, 45.8], [-0.47, 3.17, 45.82], [0.49, 4.6, 45.0], [3.04, 3.04, 44.44], [1.21, 6.05, 43.65], [1.36, 3.23, 43.63], [-1.05, 4.47, 43.62], [3.05, 6.12, 42.84], [0.48, 4.57, 42.04], [2.32, 4.64, 41.24], [2.17, 7.45, 41.25], [4.58, 6.22, 41.27], [3.02, 3.08, 40.45], [3.04, 6.09, 39.89], [3.74, 4.52, 39.1], [1.36, 6.28, 39.08], [-3.57, 2.95, 39.07], [0.52, 4.59, 38.3], [2.95, 2.96, 37.49], [-0.28, 2.99, 36.66], [-0.41, 5.83, 36.7], [2.0, 4.6, 36.71], [2.97, 6.01, 35.8], [0.46, 4.43, 35.37], [-3.82, 2.91, 34.58], [3.83, 4.59, 34.55], [1.38, 5.85, 34.51], [3.01, 2.92, 34.07]], "largest_force_eV_per_A": 0.044}, "notes_on_the_results": {"warnings": ["The calculated cell of GeSe differs in shape from its measured one by over 5%, so the fit and the strains may not be the real crystal's."]}, "run_times": ["structure search with the learned potential PET-MAD and D3 (200 atoms): 417 s on 16 vCPUs (AMD EPYC).", "r²SCAN+rVV10 potentials and edges of a bulk crystal in our DFT code, 2 runs (8 to 10 atoms): 7 to 10 s each on 16 vCPUs (AMD EPYC).", "HSE06 band edges of a bulk crystal in our DFT code, 2 runs (8 to 10 atoms): 10 s each on 16 vCPUs (AMD EPYC).", "r²SCAN+rVV10 relaxation of a slab in our DFT code, 3 runs (80 to 200 atoms): 60 to 1,079 s each on 16 vCPUs (AMD EPYC, Intel Xeon).", "r²SCAN+rVV10 single point of a slab in our DFT code (200 atoms): 286 s on 60 vCPUs (AMD EPYC).", "r²SCAN+rVV10 single point of a slab in our DFT code, 2 runs (80 to 120 atoms): 93 to 103 s each on 16 vCPUs (AMD EPYC)."]}